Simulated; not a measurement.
{"formula": "ScInF4", "space_group": "C2/c", "property": "spin–orbit splittings at the band edges", "method": {"name": "r²SCAN with spin–orbit coupling", "program": "dft", "known_error": "In our tests on 11 semiconductors with no atom heavier than tellurium, r²SCAN's split-off energies were typically 5% under the measured ones (in Carrier and Wei, arXiv:cond-mat/0403409), while its gaps are usually too narrow, and its spin splittings have had only one test against measurement (Sakano et al., arXiv:1205.3005)."}, "notes": ["The bands, and so the gap, were made self-consistent with spin–orbit coupling, with no atom moved.", "The crystal has an inversion, which with time reversal keeps every level twofold, so no band's spins are split.", "The remaining notes are on the crystal's structure and ground state.", "The gap of a halide in r²SCAN is typically 25 to 35% too narrow, by our tests."], "structure": {"cell": {"a": 13.426, "b": 5.235, "c": 5.733, "beta": 106.05}, "sites": [["Sc", "4c", 0.25, 0.25, 0], ["In", "4e", 0, 0.2521, 0.25], ["F", "8f", 0.1078, 0.1024, 0.9403], ["F", "8f", 0.2084, 0.4564, 0.6865]], "relaxed_in": "r²SCAN", "starting_structure": "a calculated one from the Alexandria database"}, "values": {"r²SCAN_gap_without_the_coupling_eV": 2.98, "r²SCAN_gap_with_the_coupling_eV": 2.97, "valence_top_at": "Γ", "conduction_bottom_at": "Γ", "valence_spin_splitting_meV": 0, "valence_spin_splitting_coefficient_α_eV_Å": 0, "conduction_spin_splitting_meV": 0, "conduction_spin_splitting_coefficient_α_eV_Å": 0}, "ground_state": {"method": "r²SCAN", "program": "dft", "energy_above_hull_meV_per_atom": 16, "magnetic_order": "none"}, "notes_on_the_results": {"notes": ["Without the coupling, neither edge is a threefold level that lies clear of the other bands, so no split-off energy is given."]}, "run_times": {"this_property": ["r²SCAN+SOC single point with band energies (12 atoms, 48 k-points, with a search for the band edges over many further k-points): 14 s on 16 vCPUs (AMD EPYC)."]}}